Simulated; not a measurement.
{"series": "Al0.75Sc0.25N with n B on cation sites, in a cell of 48 formula units, as a film at +3% strain", "what_changes": "the number n", "about": "These values are gathered from the members' own records, and the series may have further members that aren't given here. A pair of members is compared in the methods that have both. The methods disagree on it if two put it in opposite orders, each by more than any stated margin, and it's otherwise too close to tell if one is within that margin. Signs are counted likewise. A percentage is null where the mean size is within the margin. Agreement between methods doesn't show that they're right.", "quantities": [{"quantity": "the wurtzite phase's gap, in eV", "methods_and_checks": ["DFT, from structures that the learned potential PET-MAD proposed. Each semilocal functional has its own relaxations, and any other method is a single point on those of r²SCAN+rVV10. A film is a bulk cell, strained from its own composition's stress-free wurtzite phase. The gap counts a defect's level. The nearest checks against measurements follow. The HSE06 gap, against AlScN, AlBN, AlYN and ZnMgO films: 12% off on 13 values (mark 10%); the changes are 39% off; 7 of 8 go the right way. This missed our marks."], "members": [{"member": "n = 0 (Al36Sc12N48)", "r²SCAN+rVV10": 3.26, "r²SCAN": 3.31, "PBEsol": 2.73, "LDA": 2.66, "HSE06": 4.14}, {"member": "n = 4 (Al32Sc12B4N48)", "r²SCAN+rVV10": 2.25, "r²SCAN": 2.28, "PBEsol": 1.88, "LDA": 1.82, "HSE06": 3.1}], "agreement": {"margin": 0.03, "all methods": {"on_each_member's_sign": {"agree": 2, "disagree": 0}, "on_each_pair's_order": {"agree": 1, "disagree": 0}}, "r²SCAN against r²SCAN+rVV10": {"on_each_member's_sign": {"agree": 2, "disagree": 0}, "on_each_pair's_order": {"agree": 1, "disagree": 0}, "mean_difference": 0.04, "mean_absolute_difference_as_percent_of_the_mean_size": 1.5, "mean_absolute_difference_in_changes_between_members_as_percent_of_their_mean_size": 2.0}, "PBEsol against r²SCAN+rVV10": {"on_each_member's_sign": {"agree": 2, "disagree": 0}, "on_each_pair's_order": {"agree": 1, "disagree": 0}, "mean_difference": -0.45, "mean_absolute_difference_as_percent_of_the_mean_size": 16.3, "mean_absolute_difference_in_changes_between_members_as_percent_of_their_mean_size": 15.8}, "LDA against r²SCAN+rVV10": {"on_each_member's_sign": {"agree": 2, "disagree": 0}, "on_each_pair's_order": {"agree": 1, "disagree": 0}, "mean_difference": -0.515, "mean_absolute_difference_as_percent_of_the_mean_size": 18.7, "mean_absolute_difference_in_changes_between_members_as_percent_of_their_mean_size": 16.8}, "HSE06 against r²SCAN+rVV10": {"on_each_member's_sign": {"agree": 2, "disagree": 0}, "on_each_pair's_order": {"agree": 1, "disagree": 0}, "mean_difference": 0.865, "mean_absolute_difference_as_percent_of_the_mean_size": 31.4, "mean_absolute_difference_in_changes_between_members_as_percent_of_their_mean_size": 3.0}}}, {"quantity": "the barrier to uniform reversal by the layered hexagonal structure, in meV per formula unit", "methods_and_checks": ["DFT, from structures that the learned potential PET-MAD proposed. Each semilocal functional has its own relaxations, and any other method is a single point on those of r²SCAN+rVV10. A film is a bulk cell, strained from its own composition's stress-free wurtzite phase. A barrier is its top over the starting state, so it leaves out the larger climb from any lower structure on the way. Barriers have no measured values. The nearest checks against measurements follow, for r²SCAN+rVV10. The steepest slope of a uniform reversal's energy against its polarisation, in stress-free cells, against alloy films' coercive fields: 4.0 times as large on 9 values (mark 50%). This missed our marks. In clamped AlScN it's 6 times. Films switch by nuclei and moving walls. That slope's relative changes, against those of coercive fields: the changes are 39% off; 12 of 14 go the right way. This met our marks."], "members": [{"member": "n = 0 (Al36Sc12N48)", "r²SCAN+rVV10": 101.2, "r²SCAN": 111.4, "PBEsol": 68.4, "LDA": 60.3, "HSE06": 101.2}, {"member": "n = 4 (Al32Sc12B4N48)", "r²SCAN+rVV10": 116.3, "r²SCAN": 127.3, "PBEsol": 84.7, "LDA": 77.2, "HSE06": 119.9}], "agreement": {"margin": 2.0, "all methods": {"on_each_member's_sign": {"agree": 2, "disagree": 0}, "on_each_pair's_order": {"agree": 1, "disagree": 0}}, "r²SCAN against r²SCAN+rVV10": {"on_each_member's_sign": {"agree": 2, "disagree": 0}, "on_each_pair's_order": {"agree": 1, "disagree": 0}, "mean_difference": 10.6, "mean_absolute_difference_as_percent_of_the_mean_size": 9.7, "mean_absolute_difference_in_changes_between_members_as_percent_of_their_mean_size": 5.3}, "PBEsol against r²SCAN+rVV10": {"on_each_member's_sign": {"agree": 2, "disagree": 0}, "on_each_pair's_order": {"agree": 1, "disagree": 0}, "mean_difference": -32.2, "mean_absolute_difference_as_percent_of_the_mean_size": 29.6, "mean_absolute_difference_in_changes_between_members_as_percent_of_their_mean_size": 7.9}, "LDA against r²SCAN+rVV10": {"on_each_member's_sign": {"agree": 2, "disagree": 0}, "on_each_pair's_order": {"agree": 1, "disagree": 0}, "mean_difference": -40.0, "mean_absolute_difference_as_percent_of_the_mean_size": 36.8, "mean_absolute_difference_in_changes_between_members_as_percent_of_their_mean_size": 11.9}, "HSE06 against r²SCAN+rVV10": {"on_each_member's_sign": {"agree": 2, "disagree": 0}, "on_each_pair's_order": {"agree": 1, "disagree": 0}, "mean_difference": 1.8, "mean_absolute_difference_as_percent_of_the_mean_size": 1.7, "mean_absolute_difference_in_changes_between_members_as_percent_of_their_mean_size": 23.8}}}, {"quantity": "the barrier on the lowest free path found, in meV per formula unit", "methods_and_checks": ["DFT, from structures that the learned potential PET-MAD proposed. Each semilocal functional has its own relaxations, and any other method is a single point on those of r²SCAN+rVV10. A film is a bulk cell, strained from its own composition's stress-free wurtzite phase. A barrier is its top over the starting state, so it leaves out the larger climb from any lower structure on the way. On a free path the rows of atoms needn't reverse in step, so its barrier depends on the cell's size. The main method is r²SCAN+rVV10. The other methods have only the saddle that is highest in the main one. Barriers have no measured values. The nearest checks against measurements follow, for r²SCAN+rVV10. The steepest slope of a uniform reversal's energy against its polarisation, in stress-free cells, against alloy films' coercive fields: 4.0 times as large on 9 values (mark 50%). This missed our marks. In clamped AlScN it's 6 times. Films switch by nuclei and moving walls. That slope's relative changes, against those of coercive fields: the changes are 39% off; 12 of 14 go the right way. This met our marks."], "members": [{"member": "n = 0 (Al36Sc12N48)", "r²SCAN+rVV10": 55.7, "r²SCAN": 55.5, "PBEsol": 49.1, "LDA": 48.8, "HSE06": 54.0}, {"member": "n = 4 (Al32Sc12B4N48)", "r²SCAN+rVV10": 43.3, "r²SCAN": 44.4, "PBEsol": 30.5, "LDA": 26.9, "HSE06": 44.5}], "agreement": {"margin": 2.0, "all methods": {"on_each_member's_sign": {"agree": 2, "disagree": 0}, "on_each_pair's_order": {"agree": 1, "disagree": 0}}, "r²SCAN against r²SCAN+rVV10": {"on_each_member's_sign": {"agree": 2, "disagree": 0}, "on_each_pair's_order": {"agree": 1, "disagree": 0}, "mean_difference": 0.45, "mean_absolute_difference_as_percent_of_the_mean_size": 1.3, "mean_absolute_difference_in_changes_between_members_as_percent_of_their_mean_size": 10.5}, "PBEsol against r²SCAN+rVV10": {"on_each_member's_sign": {"agree": 2, "disagree": 0}, "on_each_pair's_order": {"agree": 1, "disagree": 0}, "mean_difference": -9.7, "mean_absolute_difference_as_percent_of_the_mean_size": 19.6, "mean_absolute_difference_in_changes_between_members_as_percent_of_their_mean_size": 50.0}, "LDA against r²SCAN+rVV10": {"on_each_member's_sign": {"agree": 2, "disagree": 0}, "on_each_pair's_order": {"agree": 1, "disagree": 0}, "mean_difference": -11.7, "mean_absolute_difference_as_percent_of_the_mean_size": 23.5, "mean_absolute_difference_in_changes_between_members_as_percent_of_their_mean_size": 76.6}, "HSE06 against r²SCAN+rVV10": {"on_each_member's_sign": {"agree": 2, "disagree": 0}, "on_each_pair's_order": {"agree": 1, "disagree": 0}, "mean_difference": -0.25, "mean_absolute_difference_as_percent_of_the_mean_size": 2.9, "mean_absolute_difference_in_changes_between_members_as_percent_of_their_mean_size": 23.4}}}, {"quantity": "the polarisation that reverses by the layered hexagonal structure, in μC/cm²", "methods_and_checks": ["DFT, from structures that the learned potential PET-MAD proposed. Each semilocal functional has its own relaxations, and any other method is a single point on those of r²SCAN+rVV10. A film is a bulk cell, strained from its own composition's stress-free wurtzite phase. The nearest checks against measurements follow, for r²SCAN+rVV10. The polarisation, against the remanent one of AlScN, AlBN, AlYN, AlGdN, GaScN and ZnMgO films: 7% off on 15 values (mark 10%); the changes are 37% off; 6 of 6 go the right way. This met our marks."], "members": [{"member": "n = 0 (Al36Sc12N48)", "r²SCAN+rVV10": 96.6, "r²SCAN": 97.8, "PBEsol": 92.8, "LDA": 92.4}, {"member": "n = 4 (Al32Sc12B4N48)", "r²SCAN+rVV10": 104.8, "r²SCAN": 105.7, "PBEsol": 101.9, "LDA": 101.8}], "agreement": {"margin": 0.3, "all methods": {"on_each_member's_sign": {"agree": 2, "disagree": 0}, "on_each_pair's_order": {"agree": 1, "disagree": 0}}, "r²SCAN against r²SCAN+rVV10": {"on_each_member's_sign": {"agree": 2, "disagree": 0}, "on_each_pair's_order": {"agree": 1, "disagree": 0}, "mean_difference": 1.05, "mean_absolute_difference_as_percent_of_the_mean_size": 1.0, "mean_absolute_difference_in_changes_between_members_as_percent_of_their_mean_size": 3.7}, "PBEsol against r²SCAN+rVV10": {"on_each_member's_sign": {"agree": 2, "disagree": 0}, "on_each_pair's_order": {"agree": 1, "disagree": 0}, "mean_difference": -3.35, "mean_absolute_difference_as_percent_of_the_mean_size": 3.3, "mean_absolute_difference_in_changes_between_members_as_percent_of_their_mean_size": 11.0}, "LDA against r²SCAN+rVV10": {"on_each_member's_sign": {"agree": 2, "disagree": 0}, "on_each_pair's_order": {"agree": 1, "disagree": 0}, "mean_difference": -3.6, "mean_absolute_difference_as_percent_of_the_mean_size": 3.6, "mean_absolute_difference_in_changes_between_members_as_percent_of_their_mean_size": 14.6}}}]}